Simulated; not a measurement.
{"material": "YZn₁₂ on 6H-SiC(0001)", "family": "contacts to silicon carbide", "design": {"semiconductor": "6H-SiC", "face": "(0001)", "contact": "YZn12"}, "name": "YZn₁₂ on 6H-SiC(0001)", "semiconductor": "6H-SiC", "semiconductor_face": "(0001)", "contact": "YZn12", "contact_structure": "relaxed from COD 1527707", "contact_space_group": "I4/mmm", "spin": "none, so any magnetic order is left out", "terminating_element": null, "segregated_element": null, "method": "Periodic cells of alternating semiconductor and contact, each with two interfaces and its own orientation of the contact, which takes the strain. The learned potential PET-MAD chose each cell's endings and arrangement. Our DFT code then relaxed all but the semiconductor's middle in r²SCAN (PAW, 480 eV). A barrier joins r²SCAN's Fermi level to the bulk's HSE06 band edges through the electrostatic potential in that middle, with spin–orbit coupling in the valence edge. It is the named face's, and the interface energy is the mean of that face's and the opposite one's. The interface energy is against the bulk semiconductor and the strained contact, whose strain energy is the learned potential's, at the chemical potentials given, which are in the middle of any range that is left free, and against the pure element for any added atoms. That with no reservoir has each cell at the potentials that favour it least, of those that the two crystals allow. A relaxation has settled once its forces are under 0.12 eV/Å and the next step promises under 0.03 eV, or once they are under 0.35 eV/Å and two steps have gained under 0.03 eV.", "check_against_measurements": {"summary": "This method failed its comparison with measurements on such contacts. Against 8 published barriers of cleanly laid or reacted contacts on bare 6H-SiC, it was 0.39 eV off (root mean square), and 0.18 eV too high on average. Seven more, on oxygen-covered 3C-SiC, were 0.71 eV too low. Over all 15, the difference between two contacts was 0.51 eV off, which is worse than the 0.41 eV of predicting none, and had the right sign in only 12 of 23 pairs that differ by 0.2 eV or more. Most compounds, and interface energies, are unchecked. The calculated gaps are 0.11 to 0.14 eV under the measured ones in Hara's thesis (Kyoto University). So these values are this method's, and aren't known to be a real contact's.", "properties": {}}, "notes": ["on this polar face the barrier is rough, as the potential's slope in the semiconductor's middle is followed in a straight line to the face", "every interface is clean and at 0 K; the search lets the outer 3 to 4 Å of each crystal mix, which for a reactive metal can take up most or all of the contact, as that may be only 11 Å thick", "the search is short and can miss the lowest arrangement, and the barriers have no image lowering or band bending", "the k-mesh is shifted to leave out the zone's centre, so states at a band's very edge aren't sampled; a negative barrier means that the Fermi level lies in the band, and its size is rough", "VASP supplied the band edges' small steps from the k-mesh to the true extrema, and the spin–orbit shift", "the search could add or remove outer atoms, so the element that meets the contact needn't be the one that usually ends this face"], "electron_barrier_eV": 1.17, "hole_barrier_eV": 1.74, "hse06_band_gap_eV": 2.91, "interface_energy_J_per_m2": 1.96, "interface_energy_with_no_reservoir_J_per_m2": 2.17, "values_are": "means over the cells", "cells_without_a_result": 0, "barrier_standard_error_eV": 0.19, "barrier_standard_error_is": "from the 0.27 eV by which such a contact's cells usually scatter", "chemical_potentials_against_the_elements_eV": {"Si": -0.36, "C": -0.36, "Y": -1.42, "Zn": -0.12}, "cells": [{"contact_face": "(110)", "contact_strains_percent": [3.7, -0.5], "area_angstrom2": 65.6, "formula": "C72Si72Y6Zn54", "electron_barrier_eV": 1.1, "hole_barrier_eV": 1.81, "interface_energy_J_per_m2": 1.89, "rough_electron_barrier_at_the_opposite_face_eV": 2.26, "k_mesh": [6, 2, 1], "largest_force_eV_per_angstrom": 0.065, "relaxation_settled": true, "thickest_mixed_layer_angstrom": 0.0, "contact_atoms": 60, "contact_atoms_over_3.6_angstrom_from_the_semiconductors": 46, "structure_from_the_learned_potential": {"lattice_angstrom": [[0.0, 5.329, 0.0], [-12.307, 0.0, 0.0], [-3.066, -2.057, 37.626]], "species": ["Zn", "Zn", "Zn", "Zn", "Zn", "Zn", "Zn", "Zn", "Zn", "Zn", "Zn", "Zn", "Zn", "Zn", "Zn", "Zn", "Y", "Y", "C", "C", "C", "C", "C", "C", "C", "C", "Si", "Si", "Si", "Si", "Si", "Si", "Si", "Si", "C", "C", "C", "C", "C", "C", "C", "C", "Si", "Si", "Si", "Si", "Si", "Si", "Si", "Si", "C", "C", "C", "C", "C", "C", "C", "C", "Si", "Si", "Si", "Si", "Si", "Si", "Si", "Si", "C", "C", "C", "C", "C", "C", "C", "C", "Si", "Si", "Si", "Si", "Si", "Si", "Si", "Si", "C", "C", "C", "C", "C", "C", "C", "C", "Si", "Si", "Si", "Si", "Si", "Si", "Si", "Si", "C", "C", "C", "C", "C", "C", "C", "C", "Si", "Si", "Si", "Si", "Si", "Si", "Si", "Si", "C", "C", "C", "C", "C", "C", "C", "C", "Si", "Si", "Si", "Si", "Si", "Si", "Si", "Si", "C", "C", "C", "C", "C", "C", "C", "C", "Si", "Si", "Si", "Si", "Si", "Si", "Si", "Si", "C", "C", "C", "C", "C", "C", "C", "C", "Si", "Si", "Si", "Si", "Si", "Si", "Si", "Si", "Zn", "Zn", "Zn", "Zn", "Zn", "Zn", "Y", "Y", "Zn", "Zn", "Zn", "Zn", "Zn", "Zn", "Zn", "Zn", "Zn", "Zn", "Zn", "Zn", "Zn", "Zn", "Zn", "Zn", "Zn", "Zn", "Zn", "Zn", "Zn", "Zn", "Zn", "Zn", "Y", "Y", "Zn", "Zn", "Zn", "Zn", "Zn", "Zn", "Zn", "Zn"], "cartesian_positions_angstrom": [[-11.576, 0.968, -15.416], [-5.422, 0.958, -15.42], [-5.307, 3.627, -15.411], [-11.463, 3.625, -15.415], [-9.308, 2.146, -14.523], [-7.576, 4.812, -14.518], [-3.186, 5.014, -14.434], [-1.386, 2.352, -14.426], [-3.992, 2.188, -13.736], [-0.584, 4.865, -13.734], [-6.719, 2.356, -13.732], [-10.167, 5.028, -13.733], [-8.315, 0.903, -12.383], [-8.569, 3.57, -12.38], [-2.091, 0.929, -12.305], [-2.5, 3.593, -12.305], [-5.5, 5.014, -12.26], [-11.375, 2.364, -12.249], [-9.233, 3.54, -10.428], [-7.692, 0.877, -10.424], [-6.123, 3.594, -10.383], [-10.801, 0.93, -10.382], [-12.304, 3.524, -10.377], [-4.62, 0.859, -10.374], [-3.063, 3.554, -10.345], [-1.556, 0.889, -10.342], [-10.783, 4.477, -9.868], [-6.142, 1.81, -9.868], [-3.112, 1.763, -9.795], [-1.507, 4.428, -9.794], [-7.68, 4.433, -9.806], [-9.244, 1.768, -9.804], [-0.035, 1.77, -9.702], [-4.585, 4.434, -9.699], [-6.162, 1.776, -7.902], [-10.764, 4.44, -7.903], [-7.696, 4.444, -7.886], [-9.229, 1.779, -7.884], [-3.083, 1.777, -7.86], [-1.534, 4.441, -7.86], [-0.009, 1.772, -7.821], [-4.608, 4.436, -7.819], [-9.235, 0.0, -7.266], [-7.69, 2.666, -7.266], [-10.763, 2.672, -7.257], [-6.162, 0.008, -7.258], [-12.298, 5.313, -7.241], [-4.626, 2.647, -7.241], [-1.552, 2.669, -7.232], [-3.065, 0.005, -7.232], [-9.232, 0.001, -5.353], [-10.766, 2.667, -5.348], [-6.158, 5.331, -5.348], [-7.692, 2.666, -5.353], [-3.075, 5.329, -5.332], [-4.621, 2.66, -5.338], [0.003, -0.004, -5.338], [-1.543, 2.665, -5.332], [-10.765, 4.44, -4.728], [0.002, 1.776, -4.73], [-7.694, 4.441, -4.733], [-9.229, 1.777, -4.733], [-4.619, 4.44, -4.73], [-6.158, 1.775, -4.728], [-1.537, 4.44, -4.722], [-3.08, 1.776, -4.722], [-10.768, 4.441, -2.831], [0.0, 1.776, -2.831], [-7.692, 4.441, -2.831], [-9.23, 1.776, -2.831], [-4.615, 4.441, -2.831], [-6.153, 1.776, -2.831], [-1.538, 4.441, -2.831], [-3.077, 1.776, -2.831], [0.0, 3.553, -2.204], [-1.538, 0.888, -2.204], [-9.23, 3.553, -2.204], [-10.768, 0.888, -2.204], [-6.153, 3.553, -2.204], [-7.692, 0.888, -2.204], [-3.077, 3.553, -2.204], [-4.615, 0.888, -2.204], [0.0, 3.553, -0.317], [-1.538, 0.888, -0.317], [-9.23, 3.553, -0.317], [-10.768, 0.888, -0.317], [-6.153, 3.553, -0.317], [-7.692, 0.888, -0.317], [-3.077, 3.553, -0.317], [-4.615, 0.888, -0.317], [-9.23, 0.0, 0.314], [-10.768, 2.664, 0.314], [-6.153, 5.329, 0.314], [-7.692, 2.664, 0.314], [-3.077, 5.329, 0.314], [-4.615, 2.664, 0.314], [0.0, 0.0, 0.314], [-1.538, 2.664, 0.314], [-9.23, 0.0, 2.206], [-10.768, 2.664, 2.206], [-6.153, 5.329, 2.206], [-7.692, 2.664, 2.206], [-3.077, 5.329, 2.206], [-4.615, 2.664, 2.206], [0.0, 0.0, 2.206], [-1.538, 2.664, 2.206], [0.0, 3.553, 2.831], [-1.538, 0.888, 2.831], [-9.23, 3.553, 2.831], [-10.768, 0.888, 2.831], [-6.153, 3.553, 2.831], [-7.692, 0.888, 2.831], [-3.077, 3.553, 2.831], [-4.615, 0.888, 2.831], [-0.005, 3.556, 4.715], [-1.543, 0.892, 4.719], [-9.224, 3.556, 4.719], [-10.763, 0.892, 4.716], [-6.15, 3.55, 4.73], [-7.686, 0.888, 4.728], [-3.082, 3.553, 4.727], [-4.618, 0.886, 4.73], [-10.769, 4.441, 5.328], [0.002, 1.776, 5.327], [-7.685, 4.439, 5.353], [-9.223, 1.781, 5.342], [-4.617, 4.441, 5.365], [-6.152, 1.776, 5.365], [-1.545, 4.446, 5.341], [-3.084, 1.775, 5.352], [-12.3, 1.772, 7.209], [-10.774, 4.437, 7.21], [-9.222, 1.784, 7.236], [-1.547, 4.449, 7.234], [-7.684, 4.44, 7.252], [-3.085, 1.775, 7.249], [-4.619, 4.447, 7.273], [-6.15, 1.782, 7.274], [-1.53, 2.661, 7.817], [-9.24, 5.325, 7.822], [-10.772, 2.665, 7.841], [-12.304, 5.329, 7.839], [-7.687, 2.669, 7.894], [-3.082, 5.334, 7.892], [-4.612, 2.673, 7.907], [-6.156, 0.009, 7.908], [-1.51, 2.65, 9.677], [-9.264, 5.316, 9.683], [-12.3, 5.315, 9.736], [-10.78, 2.651, 9.739], [-4.602, 2.68, 9.819], [-6.167, 0.015, 9.82], [-3.082, 5.332, 9.834], [-7.689, 2.667, 9.837], [-1.512, 4.41, 10.347], [-9.26, 1.747, 10.352], [-12.3, 1.749, 10.389], [-10.782, 4.415, 10.394], [-3.038, 1.806, 10.406], [-7.732, 4.471, 10.406], [-6.128, 1.784, 10.508], [-4.64, 4.448, 10.509], [-1.655, 2.867, 12.243], [-9.075, 0.197, 12.246], [-11.653, 1.559, 12.912], [-11.372, 4.227, 12.917], [-5.494, 1.636, 12.944], [-5.229, 4.302, 12.949], [-2.412, 0.212, 13.026], [-8.296, 2.871, 13.023], [-3.621, 2.874, 14.334], [-7.089, 0.202, 14.341], [-0.811, 2.97, 14.536], [-9.898, 0.301, 14.542], [-10.586, 2.892, 15.132], [-0.124, 0.229, 15.136], [-4.502, 0.415, 15.152], [-6.209, 3.073, 15.152], [-8.37, 1.593, 16.09], [-2.338, 4.259, 16.091], [-2.277, 1.58, 16.104], [-8.435, 4.243, 16.11], [-6.232, 0.167, 16.988], [-0.073, 2.934, 16.995], [-10.637, 0.274, 16.998], [-4.477, 2.836, 16.988], [-3.62, 0.25, 17.832], [-9.764, 2.903, 17.814], [-0.947, 0.242, 17.814], [-7.092, 2.913, 17.836], [-11.489, 4.265, 19.146], [-5.378, 1.547, 19.167], [-5.33, 4.213, 19.168], [-11.527, 1.602, 19.146], [-2.285, 2.912, 19.157], [-8.42, 0.245, 19.158], [-0.95, 0.234, 20.469], [-7.089, 2.92, 20.498], [-3.617, 0.26, 20.497], [-9.758, 2.894, 20.47], [-4.489, 2.84, 21.337], [-10.621, 0.335, 21.301], [-0.087, 2.995, 21.303], [-6.215, 0.175, 21.341]]}, "structure_relaxed_in_r2scan": {"lattice_angstrom": [[0.0, 5.329, 0.0], [-12.307, 0.0, 0.0], [-3.072, -2.044, 37.683]], "species": ["Zn", "Zn", "Zn", "Zn", "Zn", "Zn", "Zn", "Zn", "Zn", "Zn", "Zn", "Zn", "Zn", "Zn", "Zn", "Zn", "Y", "Y", "C", "C", "C", "C", "C", "C", "C", "C", "Si", "Si", "Si", "Si", "Si", "Si", "Si", "Si", "C", "C", "C", "C", "C", "C", "C", "C", "Si", "Si", "Si", "Si", "Si", "Si", "Si", "Si", "C", "C", "C", "C", "C", "C", "C", "C", "Si", "Si", "Si", "Si", "Si", "Si", "Si", "Si", "C", "C", "C", "C", "C", "C", "C", "C", "Si", "Si", "Si", "Si", "Si", "Si", "Si", "Si", "C", "C", "C", "C", "C", "C", "C", "C", "Si", "Si", "Si", "Si", "Si", "Si", "Si", "Si", "C", "C", "C", "C", "C", "C", "C", "C", "Si", "Si", "Si", "Si", "Si", "Si", "Si", "Si", "C", "C", "C", "C", "C", "C", "C", "C", "Si", "Si", "Si", "Si", "Si", "Si", "Si", "Si", "C", "C", "C", "C", "C", "C", "C", "C", "Si", "Si", "Si", "Si", "Si", "Si", "Si", "Si", "C", "C", "C", "C", "C", "C", "C", "C", "Si", "Si", "Si", "Si", "Si", "Si", "Si", "Si", "Zn", "Zn", "Zn", "Zn", "Zn", "Zn", "Y", "Y", "Zn", "Zn", "Zn", "Zn", "Zn", "Zn", "Zn", "Zn", "Zn", "Zn", "Zn", "Zn", "Zn", "Zn", "Zn", "Zn", "Zn", "Zn", "Zn", "Zn", "Zn", "Zn", "Zn", "Zn", "Y", "Y", "Zn", "Zn", "Zn", "Zn", "Zn", "Zn", "Zn", "Zn"], "cartesian_positions_angstrom": [[-11.575, 0.95, -15.406], [-5.415, 0.958, -15.423], [-5.302, 3.614, -15.404], [-11.46, 3.623, -15.418], [-9.317, 2.205, -14.502], [-7.56, 4.866, -14.502], [-3.195, 4.981, -14.408], [-1.374, 2.317, -14.404], [-3.942, 2.18, -13.753], [-0.63, 4.849, -13.754], [-6.77, 2.349, -13.77], [-10.104, 5.019, -13.771], [-8.341, 0.909, -12.349], [-8.529, 3.574, -12.342], [-2.16, 0.907, -12.266], [-2.41, 3.571, -12.26], [-5.504, 5.022, -12.212], [-11.364, 2.382, -12.198], [-9.243, 3.533, -10.421], [-7.683, 0.869, -10.415], [-6.134, 3.578, -10.38], [-10.792, 0.915, -10.378], [-12.327, 3.53, -10.37], [-4.6, 0.864, -10.37], [-3.066, 3.553, -10.339], [-1.553, 0.888, -10.335], [-10.785, 4.47, -9.846], [-6.139, 1.802, -9.846], [-3.098, 1.77, -9.768], [-1.522, 4.436, -9.764], [-7.686, 4.428, -9.788], [-9.237, 1.763, -9.787], [-0.043, 1.76, -9.696], [-4.576, 4.425, -9.693], [-6.158, 1.775, -7.902], [-10.767, 4.44, -7.903], [-7.699, 4.439, -7.883], [-9.225, 1.774, -7.883], [-3.082, 1.78, -7.858], [-1.537, 4.444, -7.857], [-0.004, 1.775, -7.826], [-4.614, 4.438, -7.825], [-9.234, -0.002, -7.26], [-7.69, 2.663, -7.259], [-10.759, 2.671, -7.253], [-6.166, 0.007, -7.253], [-12.301, 5.316, -7.238], [-4.624, 2.65, -7.237], [-1.55, 2.671, -7.227], [-3.068, 0.008, -7.227], [-9.232, 0.001, -5.354], [-10.765, 2.668, -5.35], [-6.158, 5.333, -5.35], [-7.691, 2.665, -5.353], [-3.075, 5.33, -5.334], [-4.621, 2.662, -5.339], [0.005, -0.003, -5.34], [-1.541, 2.665, -5.333], [-10.764, 4.441, -4.723], [0.002, 1.777, -4.725], [-7.694, 4.441, -4.729], [-9.228, 1.776, -4.729], [-4.619, 4.442, -4.725], [-6.159, 1.777, -4.723], [-1.537, 4.441, -4.719], [-3.079, 1.777, -4.719], [-10.768, 4.441, -2.831], [0.0, 1.776, -2.831], [-7.692, 4.441, -2.831], [-9.23, 1.776, -2.831], [-4.615, 4.441, -2.831], [-6.153, 1.776, -2.831], [-1.538, 4.441, -2.831], [-3.077, 1.776, -2.831], [0.0, 3.553, -2.204], [-1.538, 0.888, -2.204], [-9.23, 3.553, -2.204], [-10.768, 0.888, -2.204], [-6.153, 3.553, -2.204], [-7.692, 0.888, -2.204], [-3.077, 3.553, -2.204], [-4.615, 0.888, -2.204], [0.0, 3.553, -0.317], [-1.538, 0.888, -0.317], [-9.23, 3.553, -0.317], [-10.768, 0.888, -0.317], [-6.153, 3.553, -0.317], [-7.692, 0.888, -0.317], [-3.077, 3.553, -0.317], [-4.615, 0.888, -0.317], [-9.23, 0.0, 0.314], [-10.768, 2.664, 0.314], [-6.153, 5.329, 0.314], [-7.692, 2.664, 0.314], [-3.077, 5.329, 0.314], [-4.615, 2.664, 0.314], [0.0, 0.0, 0.314], [-1.538, 2.664, 0.314], [-9.23, 0.0, 2.206], [-10.768, 2.664, 2.206], [-6.153, 5.329, 2.206], [-7.692, 2.664, 2.206], [-3.077, 5.329, 2.206], [-4.615, 2.664, 2.206], [0.0, 0.0, 2.206], [-1.538, 2.664, 2.206], [0.0, 3.553, 2.831], [-1.538, 0.888, 2.831], [-9.23, 3.553, 2.831], [-10.768, 0.888, 2.831], [-6.153, 3.553, 2.831], [-7.692, 0.888, 2.831], [-3.077, 3.553, 2.831], [-4.615, 0.888, 2.831], [-0.005, 3.554, 4.717], [-1.541, 0.892, 4.72], [-9.226, 3.556, 4.721], [-10.762, 0.889, 4.717], [-6.149, 3.549, 4.731], [-7.685, 0.888, 4.73], [-3.082, 3.552, 4.73], [-4.619, 0.885, 4.731], [-10.771, 4.439, 5.326], [0.005, 1.775, 5.326], [-7.683, 4.439, 5.347], [-9.222, 1.782, 5.337], [-4.617, 4.441, 5.362], [-6.15, 1.776, 5.362], [-1.545, 4.447, 5.337], [-3.084, 1.774, 5.347], [-12.296, 1.769, 7.208], [-10.776, 4.434, 7.208], [-9.217, 1.782, 7.23], [-1.548, 4.447, 7.229], [-7.684, 4.439, 7.245], [-3.082, 1.774, 7.244], [-4.62, 4.443, 7.272], [-6.145, 1.779, 7.273], [-1.526, 2.659, 7.812], [-9.24, 5.324, 7.813], [-10.765, 2.66, 7.839], [-12.307, 5.325, 7.838], [-7.682, 2.668, 7.886], [-3.083, 5.332, 7.885], [-4.606, 2.67, 7.91], [-6.157, 0.006, 7.91], [-1.5, 2.644, 9.674], [-9.263, 5.308, 9.676], [-12.308, 5.31, 9.738], [-10.761, 2.646, 9.739], [-4.59, 2.672, 9.829], [-6.171, 0.008, 9.828], [-3.086, 5.326, 9.824], [-7.675, 2.662, 9.826], [-1.523, 4.404, 10.347], [-9.238, 1.741, 10.349], [-12.284, 1.744, 10.381], [-10.786, 4.409, 10.382], [-3.02, 1.796, 10.413], [-7.739, 4.463, 10.412], [-6.122, 1.779, 10.505], [-4.638, 4.444, 10.504], [-1.632, 2.86, 12.242], [-9.112, 0.194, 12.242], [-11.696, 1.585, 12.894], [-11.341, 4.25, 12.894], [-5.488, 1.652, 12.928], [-5.243, 4.318, 12.928], [-2.426, 0.211, 13.034], [-8.297, 2.872, 13.03], [-3.68, 2.898, 14.362], [-7.043, 0.228, 14.366], [-0.815, 2.967, 14.545], [-9.907, 0.298, 14.548], [-10.588, 2.91, 15.112], [-0.131, 0.249, 15.115], [-4.497, 0.348, 15.165], [-6.224, 3.008, 15.166], [-8.396, 1.593, 16.107], [-2.323, 4.257, 16.11], [-2.304, 1.591, 16.127], [-8.414, 4.255, 16.13], [-6.228, 0.179, 17.013], [-0.082, 2.913, 17.001], [-10.634, 0.248, 17.003], [-4.488, 2.843, 17.013], [-3.618, 0.236, 17.858], [-9.77, 2.924, 17.825], [-0.945, 0.259, 17.825], [-7.097, 2.9, 17.856], [-11.501, 4.272, 19.17], [-5.374, 1.542, 19.196], [-5.34, 4.207, 19.197], [-11.52, 1.607, 19.169], [-2.286, 2.911, 19.205], [-8.428, 0.247, 19.205], [-0.949, 0.24, 20.523], [-7.092, 2.912, 20.546], [-3.621, 0.25, 20.548], [-9.764, 2.904, 20.522], [-4.504, 2.84, 21.379], [-10.635, 0.354, 21.342], [-0.078, 3.017, 21.342], [-6.209, 0.177, 21.381]]}}, {"contact_face": "(100)", "contact_strains_percent": [5.6, 3.7], "area_angstrom2": 49.2, "formula": "C54Si54Y3Zn45", "electron_barrier_eV": 1.25, "hole_barrier_eV": 1.66, "interface_energy_J_per_m2": 2.02, "rough_electron_barrier_at_the_opposite_face_eV": 2.7, "k_mesh": [6, 4, 1], "largest_force_eV_per_angstrom": 0.058, "relaxation_settled": true, "thickest_mixed_layer_angstrom": 0.0, "contact_atoms": 48, "contact_atoms_over_3.6_angstrom_from_the_semiconductors": 35, "structure_from_the_learned_potential": {"lattice_angstrom": [[0.0, 5.329, 0.0], [-9.23, 0.0, 0.0], [-3.079, -2.275, 38.464]], "species": ["Y", "Zn", "Zn", "Zn", "Zn", "Zn", "Zn", "Zn", "Zn", "Zn", "Zn", "Zn", "Zn", "C", "C", "C", "C", "C", "C", "Si", "Si", "Si", "Si", "Si", "Si", "C", "C", "C", "C", "C", "C", "Si", "Si", "Si", "Si", "Si", "Si", "C", "C", "C", "C", "C", "C", "Si", "Si", "Si", "Si", "Si", "Si", "C", "C", "C", "C", "C", "C", "Si", "Si", "Si", "Si", "Si", "Si", "C", "C", "C", "C", "C", "C", "Si", "Si", "Si", "Si", "Si", "Si", "C", "C", "C", "C", "C", "C", "Si", "Si", "Si", "Si", "Si", "Si", "C", "C", "C", "C", "C", "C", "Si", "Si", "Si", "Si", "Si", "Si", "C", "C", "C", "C", "C", "C", "Si", "Si", "Si", "Si", "Si", "Si", "C", "C", "C", "C", "C", "C", "Si", "Si", "Si", "Si", "Si", "Si", "Zn", "Zn", "Zn", "Zn", "Zn", "Zn", "Zn", "Zn", "Zn", "Zn", "Zn", "Zn", "Zn", "Y", "Zn", "Zn", "Zn", "Zn", "Zn", "Zn", "Zn", "Zn", "Zn", "Zn", "Zn", "Zn", "Y", "Zn", "Zn", "Zn", "Zn", "Zn", "Zn", "Zn", "Zn"], "cartesian_positions_angstrom": [[-9.218, 1.39, -14.89], [-3.246, 2.457, -14.454], [-5.929, 2.466, -14.448], [-5.916, -0.002, -14.219], [-1.257, 4.029, -14.372], [-7.954, 4.018, -14.37], [-3.308, -0.008, -14.218], [-1.448, 0.812, -12.379], [-7.796, 0.806, -12.369], [-4.614, 1.111, -12.349], [-9.23, 3.11, -12.32], [-3.067, 3.639, -12.291], [-6.185, 3.637, -12.29], [-1.544, 0.881, -10.369], [-7.687, 0.88, -10.365], [-4.615, 0.905, -10.368], [-0.001, 3.538, -10.369], [-3.077, 3.556, -10.337], [-6.156, 3.556, -10.336], [-6.158, 1.773, -9.788], [-3.073, 1.774, -9.788], [-1.533, 4.439, -9.792], [-7.701, 4.438, -9.789], [-0.002, 1.762, -9.777], [-4.616, 4.454, -9.786], [-6.156, 1.776, -7.871], [-3.076, 1.776, -7.871], [-9.232, 1.773, -7.864], [-7.697, 4.439, -7.868], [-1.536, 4.44, -7.869], [-4.616, 4.445, -7.871], [-4.616, 2.665, -7.254], [-1.54, 2.664, -7.248], [-7.693, 2.663, -7.248], [-3.076, 0.0, -7.25], [-6.157, 0.0, -7.25], [-9.231, -0.002, -7.244], [-6.156, 5.328, -5.343], [-7.693, 2.664, -5.342], [-3.078, 5.328, -5.342], [-4.616, 2.665, -5.344], [-0.001, -0.001, -5.339], [-1.539, 2.665, -5.341], [-7.692, 4.44, -4.727], [-0.001, 1.776, -4.727], [-4.616, 4.441, -4.729], [-6.154, 1.776, -4.729], [-1.539, 4.441, -4.727], [-3.078, 1.776, -4.729], [-7.692, 4.441, -2.831], [0.0, 1.776, -2.831], [-4.615, 4.441, -2.831], [-6.153, 1.776, -2.831], [-1.538, 4.441, -2.831], [-3.077, 1.776, -2.831], [0.0, 3.553, -2.204], [-1.538, 0.888, -2.204], [-6.153, 3.553, -2.204], [-7.692, 0.888, -2.204], [-3.077, 3.553, -2.204], [-4.615, 0.888, -2.204], [0.0, 3.553, -0.317], [-1.538, 0.888, -0.317], [-6.153, 3.553, -0.317], [-7.692, 0.888, -0.317], [-3.077, 3.553, -0.317], [-4.615, 0.888, -0.317], [-6.153, 5.329, 0.314], [-7.692, 2.664, 0.314], [-3.077, 5.329, 0.314], [-4.615, 2.664, 0.314], [0.0, 0.0, 0.314], [-1.538, 2.664, 0.314], [-6.153, 5.329, 2.206], [-7.692, 2.664, 2.206], [-3.077, 5.329, 2.206], [-4.615, 2.664, 2.206], [0.0, 0.0, 2.206], [-1.538, 2.664, 2.206], [0.0, 3.553, 2.831], [-1.538, 0.888, 2.831], [-6.153, 3.553, 2.831], [-7.692, 0.888, 2.831], [-3.077, 3.553, 2.831], [-4.615, 0.888, 2.831], [-0.001, 3.554, 4.721], [-1.539, 0.889, 4.722], [-6.152, 3.554, 4.721], [-7.692, 0.89, 4.72], [-3.076, 3.552, 4.723], [-4.614, 0.889, 4.722], [-7.692, 4.442, 5.344], [-0.0, 1.777, 5.347], [-4.614, 4.442, 5.348], [-6.153, 1.777, 5.347], [-1.54, 4.442, 5.348], [-3.077, 1.776, 5.351], [-7.691, 4.443, 7.232], [-6.154, 1.778, 7.237], [-9.231, 1.778, 7.237], [-4.614, 4.443, 7.242], [-1.54, 4.444, 7.242], [-3.076, 1.775, 7.247], [-7.692, 2.67, 7.864], [-4.617, 2.667, 7.866], [-1.537, 2.668, 7.865], [-6.156, 5.329, 7.867], [-9.228, 5.329, 7.866], [-3.077, 5.327, 7.877], [-7.693, 2.673, 9.753], [-9.225, 5.328, 9.758], [-6.161, 5.327, 9.759], [-4.623, 2.668, 9.763], [-1.534, 2.668, 9.763], [-3.078, 5.321, 9.796], [-9.221, 1.774, 10.388], [-6.165, 1.774, 10.389], [-3.078, 1.799, 10.394], [-4.638, 4.439, 10.425], [-7.693, 4.441, 10.429], [-1.517, 4.439, 10.424], [-3.067, 0.514, 12.658], [-3.069, 2.999, 12.705], [-9.21, 1.751, 12.754], [-6.171, 1.749, 12.755], [-7.681, 4.453, 12.89], [-5.149, 4.426, 12.969], [-0.986, 4.426, 12.97], [-1.808, 1.785, 14.782], [-4.333, 1.787, 14.782], [-6.389, 3.175, 14.88], [-6.374, 0.367, 14.908], [-8.981, 3.174, 14.885], [-8.989, 0.369, 14.909], [-3.064, 4.459, 15.388], [-7.681, 1.791, 16.64], [-3.067, 1.804, 17.159], [-5.347, 3.145, 17.288], [-0.786, 3.145, 17.298], [-0.802, 0.481, 17.328], [-5.332, 0.48, 17.326], [-7.683, 4.487, 17.546], [-3.072, 4.46, 18.274], [-4.448, 1.875, 19.486], [-5.766, 4.447, 19.508], [-1.685, 1.865, 19.488], [-0.374, 4.452, 19.512], [-7.681, 1.83, 19.521], [-3.067, 4.339, 20.683], [-7.683, 4.503, 21.531], [-0.825, 0.477, 21.638], [-5.305, 0.474, 21.629], [-5.392, 3.126, 21.762], [-0.746, 3.128, 21.756], [-3.067, 1.808, 21.756], [-7.682, 1.787, 22.405]]}, "structure_relaxed_in_r2scan": {"lattice_angstrom": [[0.0, 5.329, 0.0], [-9.23, 0.0, 0.0], [-3.077, -2.265, 38.5]], "species": ["Y", "Zn", "Zn", "Zn", "Zn", "Zn", "Zn", "Zn", "Zn", "Zn", "Zn", "Zn", "Zn", "C", "C", "C", "C", "C", "C", "Si", "Si", "Si", "Si", "Si", "Si", "C", "C", "C", "C", "C", "C", "Si", "Si", "Si", "Si", "Si", "Si", "C", "C", "C", "C", "C", "C", "Si", "Si", "Si", "Si", "Si", "Si", "C", "C", "C", "C", "C", "C", "Si", "Si", "Si", "Si", "Si", "Si", "C", "C", "C", "C", "C", "C", "Si", "Si", "Si", "Si", "Si", "Si", "C", "C", "C", "C", "C", "C", "Si", "Si", "Si", "Si", "Si", "Si", "C", "C", "C", "C", "C", "C", "Si", "Si", "Si", "Si", "Si", "Si", "C", "C", "C", "C", "C", "C", "Si", "Si", "Si", "Si", "Si", "Si", "C", "C", "C", "C", "C", "C", "Si", "Si", "Si", "Si", "Si", "Si", "Zn", "Zn", "Zn", "Zn", "Zn", "Zn", "Zn", "Zn", "Zn", "Zn", "Zn", "Zn", "Zn", "Y", "Zn", "Zn", "Zn", "Zn", "Zn", "Zn", "Zn", "Zn", "Zn", "Zn", "Zn", "Zn", "Y", "Zn", "Zn", "Zn", "Zn", "Zn", "Zn", "Zn", "Zn"], "cartesian_positions_angstrom": [[-9.222, 1.416, -14.918], [-3.259, 2.443, -14.435], [-5.949, 2.447, -14.436], [-5.908, 0.009, -14.19], [-1.268, 4.056, -14.334], [-7.95, 4.055, -14.33], [-3.313, 0.006, -14.189], [-1.454, 0.763, -12.355], [-7.782, 0.754, -12.352], [-4.611, 1.218, -12.355], [-9.227, 3.09, -12.285], [-2.994, 3.606, -12.271], [-6.241, 3.599, -12.271], [-1.541, 0.884, -10.354], [-7.69, 0.883, -10.353], [-4.615, 0.908, -10.376], [-0.0, 3.541, -10.352], [-3.077, 3.557, -10.323], [-6.154, 3.556, -10.323], [-6.154, 1.773, -9.778], [-3.076, 1.773, -9.778], [-1.531, 4.44, -9.773], [-7.7, 4.44, -9.771], [-0.0, 1.766, -9.759], [-4.615, 4.46, -9.789], [-6.155, 1.775, -7.87], [-3.075, 1.776, -7.87], [-9.23, 1.77, -7.859], [-7.695, 4.439, -7.865], [-1.536, 4.439, -7.865], [-4.615, 4.448, -7.876], [-4.615, 2.667, -7.254], [-1.539, 2.663, -7.245], [-7.691, 2.663, -7.244], [-3.076, 0.001, -7.248], [-6.154, 0.001, -7.248], [-9.23, -0.004, -7.239], [-6.154, 5.329, -5.344], [-7.692, 2.664, -5.342], [-3.076, 5.328, -5.344], [-4.614, 2.666, -5.348], [0.0, -0.0, -5.339], [-1.538, 2.665, -5.342], [-7.692, 4.44, -4.726], [-0.0, 1.776, -4.726], [-4.615, 4.442, -4.728], [-6.153, 1.777, -4.728], [-1.538, 4.441, -4.726], [-3.077, 1.776, -4.728], [-7.692, 4.441, -2.831], [0.0, 1.776, -2.831], [-4.615, 4.441, -2.831], [-6.153, 1.776, -2.831], [-1.538, 4.441, -2.831], [-3.077, 1.776, -2.831], [0.0, 3.553, -2.204], [-1.538, 0.888, -2.204], [-6.153, 3.553, -2.204], [-7.692, 0.888, -2.204], [-3.077, 3.553, -2.204], [-4.615, 0.888, -2.204], [0.0, 3.553, -0.317], [-1.538, 0.888, -0.317], [-6.153, 3.553, -0.317], [-7.692, 0.888, -0.317], [-3.077, 3.553, -0.317], [-4.615, 0.888, -0.317], [-6.153, 5.329, 0.314], [-7.692, 2.664, 0.314], [-3.077, 5.329, 0.314], [-4.615, 2.664, 0.314], [0.0, 0.0, 0.314], [-1.538, 2.664, 0.314], [-6.153, 5.329, 2.206], [-7.692, 2.664, 2.206], [-3.077, 5.329, 2.206], [-4.615, 2.664, 2.206], [0.0, 0.0, 2.206], [-1.538, 2.664, 2.206], [0.0, 3.553, 2.831], [-1.538, 0.888, 2.831], [-6.153, 3.553, 2.831], [-7.692, 0.888, 2.831], [-3.077, 3.553, 2.831], [-4.615, 0.888, 2.831], [-0.0, 3.552, 4.725], [-1.538, 0.886, 4.726], [-6.152, 3.552, 4.725], [-7.691, 0.888, 4.723], [-3.076, 3.549, 4.727], [-4.615, 0.886, 4.726], [-7.691, 4.441, 5.343], [0.001, 1.775, 5.345], [-4.613, 4.439, 5.347], [-6.153, 1.775, 5.345], [-1.539, 4.439, 5.347], [-3.076, 1.772, 5.348], [-7.691, 4.44, 7.232], [-6.154, 1.774, 7.238], [-9.229, 1.774, 7.238], [-4.613, 4.436, 7.246], [-1.539, 4.436, 7.246], [-3.076, 1.768, 7.248], [-7.691, 2.667, 7.864], [-4.616, 2.658, 7.865], [-1.536, 2.658, 7.865], [-6.156, 5.325, 7.863], [-9.226, 5.325, 7.863], [-3.076, 5.323, 7.875], [-7.692, 2.667, 9.761], [-9.222, 5.321, 9.758], [-6.159, 5.321, 9.758], [-4.62, 2.654, 9.769], [-1.533, 2.654, 9.768], [-3.076, 5.317, 9.809], [-9.219, 1.764, 10.394], [-6.165, 1.765, 10.395], [-3.076, 1.79, 10.402], [-4.643, 4.426, 10.408], [-7.69, 4.434, 10.428], [-1.509, 4.426, 10.407], [-3.069, 0.524, 12.721], [-3.071, 2.988, 12.739], [-9.158, 1.741, 12.763], [-6.227, 1.742, 12.764], [-7.685, 4.468, 12.875], [-5.172, 4.398, 12.893], [-0.968, 4.395, 12.891], [-1.792, 1.804, 14.804], [-4.349, 1.803, 14.802], [-6.393, 3.185, 14.887], [-6.367, 0.349, 14.912], [-8.976, 3.185, 14.887], [-9.003, 0.35, 14.91], [-3.071, 4.467, 15.418], [-7.685, 1.8, 16.663], [-3.07, 1.829, 17.211], [-5.352, 3.145, 17.312], [-0.788, 3.146, 17.312], [-0.805, 0.499, 17.33], [-5.334, 0.5, 17.331], [-7.684, 4.515, 17.547], [-3.07, 4.48, 18.278], [-4.466, 1.841, 19.514], [-5.7, 4.469, 19.52], [-1.672, 1.841, 19.514], [-0.437, 4.469, 19.519], [-7.684, 1.866, 19.54], [-3.07, 4.418, 20.719], [-7.684, 4.526, 21.5], [-0.822, 0.498, 21.675], [-5.316, 0.499, 21.673], [-5.386, 3.156, 21.771], [-0.753, 3.156, 21.77], [-3.069, 1.86, 21.798], [-7.683, 1.788, 22.44]]}}], "notes_on_the_results": {"notes": ["the search could add or remove atoms at the chemical potentials given, as if from a reservoir, and the interface energy includes what that gained; had the two crystals been their only source, with pure elements left over, the same cells would give 2.17 J/m², or less if those elements reacted in turn"]}, "run_times": ["structure search with the learned potential PET-MAD, 2 runs (156 to 204 atoms): 632 to 827 s each on 16 vCPUs (Intel Xeon).", "r²SCAN relaxation in our DFT code, 2 runs (156 to 204 atoms): 223 to 226 s each on 16 vCPUs (AMD EPYC).", "r²SCAN single point in our DFT code (204 atoms): 545 s on 16 vCPUs (AMD EPYC).", "r²SCAN single point in our DFT code (156 atoms): 250 s on 16 vCPUs (Intel Xeon)."]}